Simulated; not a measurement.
{"formula": "CsSm(CO3)2", "space_group": "C2/c", "property": "relaxed structure and formation energy", "method": {"name": "r²SCAN", "program": "our DFT code", "known_error": "On compounds of trivalent lanthanides with 4f in the core in our tests, it missed measured volumes by 1.5% and five formation enthalpies by 0.1 eV per atom on average. Its competing phases and elements may have used any of our builds. Put on one zero, their energies agreed within 0.13 meV per atom in nine of ten, but about one magnetic run in fifty ended in another state."}, "notes": ["A learned potential took the relaxation's first steps, and DFT finished it. No distortion of lower symmetry was looked for, except any that an order of spins or orbitals brings, so the crystal may be unstable against one.", "The hull is built from a list of measured and predicted phases of these elements, in the same method. Most of those were relaxed by a learned potential and then loosely by DFT, which in a few left the potential's cell as it was.", "A label such as O1 counts that element's sites, in the structure's order.", "Sm is calculated as trivalent, with its 4f electrons held in the core, so their moment and levels are left out. Its PAW file is pslibrary's, regenerated with an added f projector that was set by agreement with VASP.", "Holding 4f in the core leaves false steps in formation energy from one lanthanide to the next. In our tests against measurement, and relative to La₂O₃, the sesquioxides in plain r²SCAN are bound too weakly by 0.4 eV for each Pr, 0.25 for Nd and 0.1 for Sm, and too strongly by up to 0.1 for Tb to Er and 0.2 for Tm. Gd's and Lu's, with 4f in the valence, are 0.15 and 0.2 too weak on that scale. The steps are smaller in alloys. The energy above the hull mostly cancels these steps. A frozen 4f shell overstates the lanthanides' contraction. In our r²SCAN tests against measured cells, insulators' volumes were typically 2% too large with Pr or Nd and 1 to 2% too small with Dy to Tm, against 0.5% too large with Y, La or Lu. Sm's empty 4f level may really lie below the conduction band, and narrow the gap.", "The gap in r²SCAN is usually too narrow, unless a real 4f level lies inside it."], "values": {"formation_energy_eV_per_atom": -2.297, "energy_above_hull_meV_per_atom": 13, "band_gap_eV": 4.79, "gap_is_direct": true, "least_direct_gap_eV": 4.79, "density_g_per_cm3": 4.52, "volume_Å3_per_atom": 14.83, "magnetic_order_without_4f_moments": "none", "dimensions_of_bonding": 3, "is_polar": false, "nearest_neighbours_Å": {"C–O": 1.27, "Sm–O": 2.37, "Cs–O": 2.99}, "neighbours": {"Cs": "10 O at 2.99 to 3.42 Å and 4 C (2 at 3.29 and 2 at 3.30 Å) [2 more O at 3.67 Å]", "Sm": "8 O at 2.37 to 2.56 Å", "C": "3 O (1 at 1.27, 1 at 1.28 and 1 at 1.31 Å) and 2 Cs at 3.29 and 3.30 Å", "O1": "1 C at 1.31 Å, 2 Sm at 2.41 and 2.56 Å and 1 Cs at 3.08 Å", "O2": "1 C at 1.27 Å, 1 Sm at 2.37 Å and 2 Cs at 3.40 and 3.42 Å", "O3": "1 C at 1.28 Å, 1 Sm at 2.40 Å and 2 Cs at 2.99 and 3.07 Å"}, "lowest_mixture_of_other_formulas": [{"formula": "Sm2(CO3)3", "space_group": "I2_13", "share_of_atoms": 0.7, "formation_energy_eV_per_atom": -2.438, "structure_is_by_analogy": true}, {"formula": "Cs2CO3", "space_group": "P2_1/c", "share_of_atoms": 0.3, "formation_energy_eV_per_atom": -1.882, "structure_is_from": "the Materials Project"}], "energy_above_that_mixture_meV_per_atom": -26}, "structure": {"cell": {"a": 9.132, "b": 9.396, "c": 7.411, "beta": 111.13}, "sites": [["Cs", "4e", 0, 0.1, 0.25], ["Sm", "4e", 0, 0.5951, 0.25], ["C", "8f", 0.2207, 0.3739, 0.2401], ["O", "8f", 0.0855, 0.3811, 0.0971], ["O", "8f", 0.1779, 0.2202, 0.753], ["O", "8f", 0.2438, 0.4671, 0.3742]], "relaxed_in": "r²SCAN", "before_relaxation": {"source": "a calculated one from the Alexandria database", "space_group": "C2/c", "cell": {"a": 9.186, "b": 9.527, "c": 7.567, "beta": 111.69}, "sites": [["Cs", "4e", 0, 0.1022, 0.25], ["Sm", "4e", 0, 0.5939, 0.25], ["C", "8f", 0.2216, 0.3731, 0.2373], ["O", "8f", 0.0853, 0.3818, 0.0942], ["O", "8f", 0.1777, 0.222, 0.7545], ["O", "8f", 0.2459, 0.4662, 0.3704]]}}, "notes_on_the_results": {"notes": ["Through its 8 O, Sm shares edges with 2 Sm and 2 C, and corners with 4 C. Through its 3 O, C shares an edge with 1 Sm, and corners with 2 Sm. That count leaves out Cs.", "The formation energy is relative to bcc Cs, rhombohedral Sm, graphite and O₂ molecules.", "The crystal lies 13 meV per atom above another structure of this formula, one built by analogy with a form of CsPrC₂O₆, in space group P-1. That structure has a formation energy of −2.310 eV per atom and 14.5 Å³ per atom, and is listed with 40 atoms in its primitive cell. On its own mesh of k-points, that structure's gap is 5.4 eV in r²SCAN.", "No moments survive from a start with parallel spins.", "The band gap is direct, at the zone-boundary point k = (0, 1, 0). Here k is in the reciprocal axes of the conventional cell."]}, "run_times": {"relaxation_and_ground_state": ["The learned potential PET-OMat, first guess at the structure, which DFT may not use (20 atoms): 11 s on 4 vCPUs (Intel Xeon).", "Our DFT code, r²SCAN single point (20 atoms, 36 k-points, spin-polarised): 29 s on 4 vCPUs (Intel Xeon).", "Our DFT code, r²SCAN single point (20 atoms, 144 k-points): 9 s on 16 vCPUs (AMD EPYC).", "Our DFT code, r²SCAN relaxation (20 atoms, 36 k-points, 6 steps): 8 s on 16 vCPUs (AMD EPYC).", "Our DFT code, r²SCAN single point with band energies (20 atoms, 36 k-points, bands at 78 k-points): 7 s on 16 vCPUs (AMD EPYC).", "Our DFT code, r²SCAN single point with band energies (20 atoms, 36 k-points, bands at 5 k-points): 17 s on 4 vCPUs (Intel Xeon).", "Together these used 10 vCPU-minutes."]}}